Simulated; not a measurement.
{"formula": "YIr2", "space_group": "Fd-3m", "property": "relaxed structure and ground state", "method": {"name": "PBEsol", "program": "dft", "in_general": "The crystal is relaxed with density functional theory in a plane-wave PAW code, using PBEsol, a GGA functional, with spin. DFT starts from a learned potential's guess (PET-MAD or PET-OMat) where that lies near the starting structure, and from the starting structure too where the guess goes far. A few collinear magnetic orders are tried wherever a moment survives, and the relaxation keeps the starting symmetry unless such an order lowers it. All this is at 0 K, for perfectly ordered crystals, without zero-point energy, spin–orbit coupling, a Hubbard U or long-range dispersion forces."}, "values": {"volume_Å3_per_atom": 17.53, "density_g_per_cm3": 14.95, "formation_energy_eV_per_atom": -0.789, "band_gap_eV": 0.0, "magnetic_order": "none"}, "structure": {"origin_choice": 2, "cell": {"a": 7.493}, "sites": [["Y", "8a", 0.125, 0.125, 0.125], ["Ir", "16d", 0.5, 0.5, 0.5]], "relaxed_in": "PBEsol", "starting_structure": "a measured one from the Crystallography Open Database", "before_relaxation": {"space_group": "Fd-3m", "origin_choice": 2, "cell": {"a": 7.5}, "sites": [["Y", "8a", 0.125, 0.125, 0.125], ["Ir", "16d", 0.5, 0.5, 0.5]]}}, "measured": ["Measured at an unlisted temperature: a = 7.500 Å (Compton and Matthias, Acta Crystallographica 12, 651, 1959; COD 2310885). The relaxed volume is 0.3% smaller."], "notes_on_the_results": {"notes": ["Relaxed YIr₂: space group Fd-3m, 6 atoms in the primitive cell, 17.53 Å³ per atom, 14.95 g/cm³", "Neighbours: Y has 12 Ir at 3.11 Å and 4 Y at 3.24 Å. Ir has 6 Ir at 2.65 Å and 6 Y at 3.11 Å [icosahedron].", "Formation energy: −0.789 eV per atom, from hcp Y (space group P6_3/mmc) and fcc Ir (space group Fm-3m).", "Magnetism: no moments. No lower state came from starting with parallel spins.", "Band gap (PBEsol): none, so it is a metal. The density of states at the Fermi level, averaged over about 0.1 eV, is 0.55 per eV per atom."]}, "run_times": {"this_calculation": ["PBEsol single point, 5 runs (6 atoms): from 5 s to 8 s (both of those: 7×7×7 k-mesh, spin-polarised, light settings) on 4 vCPUs (AMD EPYC), summing to 30 s.", "PBEsol relaxation (6 atoms, 7×7×7 k-mesh, 4 steps): 6 s on 4 vCPUs (AMD EPYC).", "PBEsol single point with band energies (6 atoms, 432 k-points, bands at 83 k-points): 8 s on 4 vCPUs (AMD EPYC).", "Together these used 2.9 vCPU-minutes."]}}